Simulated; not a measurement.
{"formula": "TiNiGe", "space_group": "Pnma", "property": "Seebeck coefficient against doping and temperature", "of": {"carriers": "holes"}, "method": {"name": "Boltzmann equation at a constant relaxation time, on HSE06's bands with spin–orbit coupling, as our own script fitted them to its levels and r²SCAN's", "program": "The DFT code and BoltzTraP2 26.3.1", "known_error": "In our tests on five undoped semimetals at 300 K, it had the wrong sign in two, and missed the measured coefficients by 8 to 79 μV/K, while it gave another, Fe₂VAl, a false gap of about 1 eV. In later tests with the DFT code on ScAs and WSi₂, whose bands overlap by over 1 eV, it had the right signs, and missed their small coefficients by up to 7 μV/K. Our only test on a doped crystal whose bands overlap by over 0.1 eV in r²SCAN was Cu₃SbSe₄, which is really a semiconductor, and there it missed measured coefficients by up to 370 μV/K."}, "notes": ["BoltzTraP2 interpolated the bands from 656 k-points that symmetry leaves distinct, and misses further points near the edges by about 2 meV.", "Each mass is that of one parabolic band with as many holes and the same conductivity or Seebeck coefficient. Those are of the holes alone, and count the undoped crystal's own among them.", "The values without an axis are for grains of all orientations side by side.", "While one sign of carrier conducts, the coefficient depends on how the relaxation time changes with energy, and not on its length. The second set of values has scattering in proportion to the density of states, which in doped crystals missed measurements by more, nearly always falling short, and sometimes had the wrong sign. Among undoped semimetals it had the measured sign in CoSi, NbP, NbAs, TaAs and ScAs, but on r²SCAN's bands not in Fe₂VAl.", "Doping only moves the Fermi level in the static crystal's bands, which is crude at 10²¹ per cm³. Phonon drag and polarons are left out, and whether the crystal can be so doped or so heated isn't calculated.", "The remaining notes are on the crystal's structure and ground state.", "A real form can lie above another if it is made at high pressure or temperature. DFT can also misrank two forms, as r²SCAN puts rutile above anatase, and hcp Co above bcc."], "caution": "Some of these results are doubtful; see the notes after them.", "values": {"net_doping_per_cm3": [1e+18, 1e+19, 1e+20, 1e+21], "seebeck_coefficient_microvolt_per_K": {"300 K": [-32, -32, -18, 46], "600 K": [-24, -23, -11, 61], "900 K": [-22, -21, -13, 50]}, "seebeck_coefficient_with_scattering_by_density_of_states_microvolt_per_K": {"300 K": [-39, -40, -39, 1], "600 K": [-39, -39, -42, -27], "900 K": [-33, -33, -36, -43]}, "seebeck_coefficient_by_axis_microvolt_per_K": {"a": {"300 K": [12, 12, 17, 27], "600 K": [9, 10, 18, 47], "900 K": [-13, -12, -3, 47]}, "b": {"300 K": [-33, -33, -20, 50], "600 K": [-23, -22, -11, 64], "900 K": [-13, -12, -5, 55]}, "c": {"300 K": [-64, -64, -48, 51], "600 K": [-45, -44, -30, 66], "900 K": [-43, -42, -33, 44]}}, "conductivity_over_relaxation_time_1e18_per_ohm_m_s": {"300 K": [19, 19, 17, 33], "600 K": [23, 23, 23, 30], "900 K": [29, 29, 28, 32]}, "conductivity_over_relaxation_time_by_axis_1e18_per_ohm_m_s": {"a": {"300 K": [11, 11, 12, 18], "600 K": [13, 13, 13, 18], "900 K": [15, 15, 15, 18]}, "b": {"300 K": [30, 30, 27, 51], "600 K": [37, 37, 36, 48], "900 K": [45, 45, 44, 50]}, "c": {"300 K": [15, 15, 12, 28], "600 K": [20, 20, 19, 25], "900 K": [26, 26, 25, 27]}}, "undoped_seebeck_coefficient_microvolt_per_K": {"300 K": -33, "600 K": -24, "900 K": -22}, "undoped_seebeck_coefficient_with_scattering_by_density_of_states_microvolt_per_K": {"300 K": -39, "600 K": -38, "900 K": -33}, "undoped_seebeck_coefficient_by_axis_microvolt_per_K": {"a": {"300 K": 11, "600 K": 9, "900 K": -13}, "b": {"300 K": -33, "600 K": -23, "900 K": -13}, "c": {"300 K": -64, "600 K": -45, "900 K": -43}}, "undoped_conductivity_over_relaxation_time_1e18_per_ohm_m_s": {"300 K": 19, "600 K": 23, "900 K": 29}, "undoped_conductivity_over_relaxation_time_by_axis_1e18_per_ohm_m_s": {"a": {"300 K": 11, "600 K": 13, "900 K": 15}, "b": {"300 K": 30, "600 K": 37, "900 K": 45}, "c": {"300 K": 15, "600 K": 20, "900 K": 26}}, "undoped_carriers_of_each_sign_per_cm3": {"300 K": 1.3e+20, "600 K": 2.1e+20, "900 K": 3.7e+20}, "fermi_level_below_the_valence_band_top_eV": {"300 K": [0.15, 0.15, 0.17, 0.3], "600 K": [0.14, 0.15, 0.16, 0.28], "900 K": [0.14, 0.14, 0.15, 0.26]}, "conductivity_mass_in_electron_masses": {"300 K": [0.51, 0.52, 0.57, 0.87], "600 K": [0.68, 0.68, 0.71, 1.0], "900 K": [0.94, 0.95, 0.97, 1.2]}, "seebeck_mass_in_electron_masses": {"300 K": [0.71, 0.72, 0.9, 1.6], "600 K": [1.1, 1.1, 1.2, 1.6], "900 K": [1.4, 1.4, 1.4, 1.6]}, "highest_power_factor_over_relaxation_time_1e10_W_per_m_K2_s": {"300 K": 7.7, "600 K": 11, "900 K": 8.0}, "doping_at_that_power_factor_per_cm3": {"300 K": 7e+20, "600 K": 1e+21, "900 K": 1e+21}, "seebeck_coefficient_at_that_power_factor_microvolt_per_K": {"300 K": 54, "600 K": 61, "900 K": 50}, "overlap_of_these_bands_eV": 0.25}, "structure": {"cell": {"a": 6.231, "b": 3.723, "c": 7.092}, "sites": [["Ti", "4c", 0.0246, 0.25, 0.1874], ["Ni", "4c", 0.1374, 0.25, 0.56], ["Ge", "4c", 0.2575, 0.25, 0.8796]], "relaxed_in": "r²SCAN", "starting_structure": "a calculated one from the Materials Project"}, "ground_state": {"method": "r²SCAN", "program": "dft", "energy_above_hull_meV_per_atom": 48, "magnetic_order": "none"}, "notes_on_the_results": {"notes": ["The bands are r²SCAN's, corrected by a fit to HSE06's own levels at 66 k-points. Near the edges the fit misses a point that is left out of it by about 21 meV, on average.", "The bands have an overlap of 0.25 eV, against an overlap of 0.18 eV in r²SCAN with spin–orbit coupling. A narrow gap or an overlap can change much with the method, and these results with it.", "Within 0.3 eV of their top, the valence bands have maxima at a point near k = (0.38, 0, 0.02) (2 valleys), at a point near k = (0.12, 0, 0.4) (2 valleys, 0.22 eV lower) and at a point near k = (0, 0.06, 0) (2 valleys, 0.23 eV lower). Here k is in the reciprocal axes of the conventional cell. Valleys with a barrier of under 15 meV between them count as one.", "If the real crystal has a gap, even HSE06 may leave it too narrow or closed, since the structure was relaxed without one, which can move the bonds that set it.", "The undoped crystal's own electrons and holes change the coefficient by 10 μV/K or more up to 10²⁰ per cm³ at 300 K, up to 10²¹ at 600 K and up to 10²¹ at 900 K, and the second set's often at heavier doping and lower temperature too. Those values, of which some even have their sign reversed, hang on the overlap, and on giving electrons and holes the same relaxation time.", "The undoped values hang on the overlap, and the coefficient above all on the assumption that electrons and holes have the same relaxation time.", "The highest power factor is sought among the dopings of 10¹⁷ to 10²¹ per cm³ that give the coefficient the carriers' own sign, and leave the Fermi level within 0.5 eV of the overlap. At 600 and 900 K it is still rising at one of those limits. At 300, 600 and 900 K its coefficient is under 100 μV/K in size, so the carriers' own conduction of heat would leave a poor thermoelectric.", "The remaining notes are on the crystal's structure and ground state.", "The crystal lies 48 meV per atom above another structure of this formula, one built by analogy with a form of TiPtGe, in space group F-43m."]}, "run_times": {"this_property": ["r²SCAN+SOC single point with band energies, 14 runs (12 atoms, 320 k-points): from 30 s (bands at 5 k-points) to 58 s (bands at 83 k-points) on 16 vCPUs (AMD EPYC), summing to 9.7 min.", "Gaussian-process model of a hybrid's correction to the bands, 5 runs: 3 to 5 s each on 4 vCPUs, summing to 19 s.", "HSE06+SOC single point with band energies, 9 runs (12 atoms, 45 k-points, bands at 6 k-points, light settings): 4.9 to 6.5 min each on 32 vCPUs, summing to 49 min.", "BoltzTraP2, band interpolation and Boltzmann transport (12 atoms, 14 bands, 656 irreducible k-points): 26 s on 4 vCPUs (AMD EPYC).", "BoltzTraP2, band interpolation and search for valleys (12 atoms, 14 bands, 656 irreducible k-points): 21 s on 4 vCPUs (AMD EPYC).", "Together these used 29 vCPU-hours."]}}